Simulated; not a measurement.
{"formula": "Na3PdSc3O8", "space_group": "R-3m", "property": "effective masses", "method": {"name": "r²SCAN without spin–orbit coupling or phonons, as the bare bands' conductivity masses, averaged over each edge's carriers at 300 K", "program": "The DFT code and BoltzTraP2 26.3.1", "known_error": "We have no test on the edges of a gap that may lie between d levels, whose masses depend strongly on the functional."}, "notes": ["A carrier's mass is the harmonic mean over directions.", "The distance to the next band is the least at one k-point, among the states within 0.1 eV of the edge.", "Coordinates of k are in the reciprocal axes of the conventional cell.", "The remaining notes are on the crystal's structure and ground state.", "In our tests on compounds of Rh, Ir, Pd, Pt or Au with oxygen or a halogen, the gap in r²SCAN was typically 30 to 50% narrower than HSE06's, which may itself be too wide."], "caution": "Some of these results are doubtful; see the notes after them.", "structure": {"cell": {"a": 6.241, "c": 16.267}, "sites": [["Na", "9d", 0.5, 0, 0.5], ["Pd", "3a", 0, 0, 0], ["Sc", "9e", 0.5, 0, 0], ["O", "6c", 0, 0, 0.2666], ["O", "18h", 0.1602, 0.8398, 0.0663]], "relaxed_in": "r²SCAN", "starting_structure": "a calculated one from the Alexandria database"}, "values": {"electron_mass_mₑ": 1.1, "electron_masses_by_direction_mₑ": {"in the ab plane": 0.88, "along c": 1.9}, "electron_density_of_states_mass_mₑ": 2.2, "effective_density_of_conduction_states_at_300_K_per_cm3": 8.4e+19, "conduction_bottom_at": "zone-boundary point k = (0, 0.5, 1)", "distance_to_the_next_conduction_band_eV": 0.72, "hole_mass_mₑ": 2.3, "hole_masses_by_direction_mₑ": {"in the ab plane": 1.6, "along c": 26}, "hole_density_of_states_mass_mₑ": 6.8, "effective_density_of_valence_states_at_300_K_per_cm3": 4.4e+20, "valence_top_at": "zone-boundary point k = (0, 0.5, 1)", "distance_to_the_next_valence_band_eV": 0.1}, "ground_state": {"method": "r²SCAN", "program": "dft", "energy_above_hull_meV_per_atom": 9, "magnetic_order": "none"}, "notes_on_the_results": {"notes": ["The gap of these bands, 2.01 eV, is well under HSE06's with spin–orbit coupling, 3.38, so their edges may be other states than the real ones, or have other shapes."]}, "run_times": {"this_property": ["r²SCAN single point with band energies (15 atoms, 4×4×4 k-mesh, bands at 44 k-points): 21 s on 4 vCPUs (Intel Xeon).", "r²SCAN single point with band energies, 4 runs (15 atoms, 4×4×4 k-mesh): from 9 s (bands at 216 k-points) to 25 s (bands at 320 k-points) on 16 vCPUs, summing to 56 s.", "BoltzTraP2, band interpolation and Boltzmann transport (15 atoms, 4 bands, 471 irreducible k-points): 5 s on 4 vCPUs (Intel Xeon).", "Together these used 17 vCPU-minutes."]}}